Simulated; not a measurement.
{"formula": "PdIr2F9", "space_group": "P321", "property": "magnetic moments under pressure", "method": {"name": "r²SCAN, from cells of slightly less and more volume with the shape and atoms relaxed, at 0 K", "program": "dft", "known_error": "In our tests of r²SCAN on three strongly magnetic metals, the net moment's fall with pressure was within 12% of the measured one in two of them, but three times too small in YFe₂, and in 29 crystals whose d ln m/d ln V was 1 or more, another meta-GGA found no magnetic order in half, and typically differed by a factor of two in the rest."}, "notes": ["The values leave out spin–orbit coupling.", "The remaining notes are on the crystal's structure and ground state.", "Without a U, r²SCAN can turn an insulating oxide or halide with moments into a metal.", "The magnetic orders were compared without spin–orbit coupling, which is strong on Ir, and can change which is lowest.", "r²SCAN can give a metal moments that are too large, or that the real one lacks, and can choose the wrong order."], "caution": "The crystal's structure or ground state is in some doubt; see the notes after the results.", "values": {"log_moment_slope_with_log_volume": 0.03, "hydrostatic_bulk_modulus_GPa": 31.3}, "structure": {"cell": {"a": 5.054, "c": 7.383}, "sites": [["Pd", "1a", 0, 0, 0], ["Ir", "2d", "1/3", "2/3", 0.3462], ["F", "3f", 0.6547, 0, 0.5], ["F", "6g", 0.0353, 0.3502, 0.1912]], "relaxed_in": "r²SCAN", "starting_structure": "a calculated one, made by putting other elements into a structure from the Materials Project or the Crystallography Open Database and relaxing it with the learned potential PET-OMat"}, "ground_state": {"method": "r²SCAN", "program": "dft", "energy_above_hull_meV_per_atom": 45, "magnetic_order": "ferromagnetic"}, "notes_on_the_results": {"notes": ["With 2% less and more volume (steps of 0.02 in ln V), and the shape and atoms relaxed, in the same magnetic order, the pressure changes by +0.67 and −0.58 GPa, which is a bulk modulus of 31.3 GPa. Each 1% of volume changes a by 0.57% and c by −0.14%.", "The integral of the spin density's size, which is 0.26 μB per atom, changes by −0.05% when squeezed and by +0.06% when stretched, so d ln m/d ln V is 0.03. The net moment doesn't change.", "The remaining notes are on the crystal's structure and ground state.", "The Pd ions lie on a symmetry axis and, by a rough count from the net moment, may have their d level partly filled. Uniform strains that split it led to no clearly lower state, but no run started from a Jahn–Teller distortion that alternates from ion to ion. So r²SCAN could have missed a gap that needs such a distortion, or an order of the orbitals or charges.", "The ground state's Fermi level lies about 0.3 eV below a gap of about 0.6 eV, with 1 hole between them for every 12 atoms.", "Spin–orbit coupling takes the ground state's density of states at the Fermi level from 0.36 to 0.46 per eV per atom."]}, "run_times": {"this_property": ["r²SCAN relaxation in a fixed cell, 5 runs (12 atoms, 700 k-points, spin-polarised): from 26 s (1 step) to 57 s (5 steps) on 16 vCPUs (AMD EPYC), summing to 3.1 min."]}}